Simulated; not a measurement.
{"what": "Modifying a surface, as before an etch: O replaced by S, on a rearranged form of bare β-Ga₂O₃(010)", "coverage": "1 exchange in the cell, which is 0.7 per nm², or 1/2 for each (1×1) cell of the unreconstructed face", "series": "The coverage changes, through 1, 4, 7, 10 and 14 in the cell.", "method": "Plane-wave PAW DFT in our DFT code, with a smooth cutoff centred on 570 eV, a Γ-centred 2×2 mesh, a dipole correction, and Gaussian smearing of 0.02 eV, extrapolated to zero. Slabs and gases were relaxed in r²SCAN+rVV10. RPBE, rev-vdW-DF2 and HSE06 are single points on the r²SCAN+rVV10 structures and lattice, and of those only rev-vdW-DF2 has dispersion. The cell keeps the untreated lattice, so a modified layer can be strained. Energies have no zero-point, thermal or spin–orbit terms, and none is a barrier. Each slab's energy had a search for lower electronic states, spin-polarised ones included (a lighter one in HSE06). Each gas is the lowest of a few shapes, in each functional's own lowest spin, which needn't be the measured ground state.", "starting_surface": "Ga₄₈O₇₂, over 137.4 Å². The slab was cut from the bulk crystal, with 6 planes, of which the lowest 2 are held. Its back is bare and relaxed. All that, and any count in its name, describes the surface as it was first made. A further search with nothing added, on learned potentials and then in DFT, found a rearranged form, which is the start here. Its energy against the first, in eV a cell, is -1.19 in r²SCAN+rVV10, -2.11 in RPBE and -1.30 in rev-vdW-DF2. Back bonds broken: 10 Ga–O. New ones: 14 Ga–O. Atoms other than H, N, O, S and halogens that lie over 1.2 Å from the first places that they best match: 4 Ga (up to 4.7 Å). Its top, from which heights count, lies 1.4 Å above the first form's. A real surface needn't have this form.", "search": "Basin hopping with short anneals, on the learned potentials PET-MAD-XS and PET-MAD-S (1.6), which have no spin, tried 5,584 structures, with the added atoms on the surface, in its bonds and beneath it. The lowest from a search that began on the surface as it was first made was a start and a candidate too. The surface's own atoms could move, but none was added or lost beyond the exchange, which fixes only the net composition. A structure didn't count if a molecule had come off, if two like added atoms had bonded, if one lay among the held atoms, or if it stood over 6 Å above the starting top. DFT calculated 4 of them and relaxed 2, with PET-MAD-S choosing the optimiser's steps. The lowest in this cell needn't be the real surface's form, nor one that it can reach.", "known_errors": "This surface's values haven't been checked against measurements. On elemental metals, r²SCAN+rVV10 overbound 14 measured adatoms by a mean 12% of their bonds (0.41 eV), and RPBE erred by 5%. Against nine measured enthalpies of reactions among main-group gases, the bare electronic energies were off by a mean 2% (0.16 eV) in r²SCAN+rVV10, 8% in RPBE, 5% in rev-vdW-DF2 and 2% in HSE06. Against four of tungsten's fluorides, which also lack spin–orbit coupling, r²SCAN+rVV10 overbound by a mean 7% (0.9 eV). Removal energies haven't been checked against measurements, and aren't etch rates. They can jump by several eV between coverages, with how well the hole heals. Of about 1,600 whose remaining atoms another calculation also reached, a fifth were over 10% lower with the rest in its lowest known form. RPBE's removal energies can be far below the others'. In one test each on Si, TiN and HfO₂, relaxing the slabs in RPBE at its own volume raised them by 1, 5 and 19% (up to 0.65 eV), which closed under a fifth of that difference. A second search, twice as hard and from another seed, ended over 0.05 eV a cell above or below the first in 3 of 78 plain overlayers, and in 33 of 76 rebuilt layers. Those 33 differed by a median 3% of the mean reaction energy (0.04 eV), and four by over 10%. On the same structures and one k-point, VASP differed from our DFT code by a mean 0.7% in both 173 reaction energies (0.01 eV) and 100 removal energies (0.03 eV).", "lowest_structure_in_r²SCAN+rVV10": "The added atoms lie on the surface, and break none of its back bonds.", "reaction_energies_eV (negative is downhill)": [{"reaction": "O(surface) + H₂S(g) → S(surface) + H₂O(g)", "mean_from_the_starting_surface": {"r²SCAN+rVV10": -1.32, "RPBE": -1.25, "rev-vdW-DF2": -1.28, "HSE06": -1.38}, "methods_on_its_sign": "they agree"}, {"reaction": "O(surface) + 1/2 S₂(g) → S(surface) + 1/2 O₂(g)", "mean_from_the_starting_surface": {"r²SCAN+rVV10": 0.34, "RPBE": 0.35, "rev-vdW-DF2": 0.38, "HSE06": 0.3}, "methods_on_its_sign": "they agree"}], "the_modified_layer": {"about": "All in r²SCAN+rVV10, as means over each group. For the surface's own atoms, two numbers are the values before and after the modification. Bonds are judged by distance. A back bond joins two of the starting surface's atoms, other than H and terminal groups, and counts as broken once it's 25% longer or another atom has gone into it. ICOHP (more negative for a stronger covalent bond, and not a bond energy) and the bond order ICOBI come from our DFT code's own, still provisional projection, and compare only between bonds of the same elements. Bader's charges are left out where their basins are in doubt. Löwdin's depend on the projection, and show only trends.", "added_atoms": [{"atoms": "1 S, bonded to 2 Ga", "height_over_those_Å": 1.35, "Bader_charge_e": -0.86, "Löwdin_charge_e": -0.3, "S–Ga": {"length_Å": 2.231, "ICOHP_eV": -6.42, "ICOBI": 0.96}}], "lowest_and_highest_added_atom_over_the_starting_top_Å": [0.49, 0.49], "mean_distance_to_the_nearest_like_added_atom_Å": {"S": 11.59}, "the_surface's_atoms": [{"atoms": "2 Ga, bonded to 1 S of the added atoms", "rise_Å": 0.04, "Bader_charge_e": [1.92, 1.74], "change_of_Löwdin_charge_e": -0.21, "back_bonds_an_atom": {"before": 4.5, "kept": 3.5, "lost_in_the_exchange": 1.0}, "kept_back_bonds": {"to": "O", "length_Å": [1.964, 1.965], "ICOHP_eV": [-4.53, -4.53], "ICOBI": [0.491, 0.494]}}], "broken_back_bonds_in_the_cell": 0}, "levels_eV": {"about": "The edges are the highest filled and lowest empty levels on the mesh, from the vacuum over the top face. The whole slab's are often states of its untreated back, so the upper half's take only levels with a third or more of their weight above about the starting slab's middle, and can jump by 1 eV or more as a level crosses that share. They are a thin slab's, which may be surface states, and aren't the bulk's ionisation energy or electron affinity.", "edges": {"r²SCAN+rVV10": {"before": {"whole_slab": [-7.34, -5.38], "upper_half": [-7.34, -4.66]}, "after": {"whole_slab": [-6.91, -5.41], "upper_half": [-6.91, -4.7]}}, "HSE06": {"before": {"whole_slab": [-8.12, -5.04], "upper_half": [-8.12, -4.31]}, "after": {"whole_slab": [-7.39, -5.07], "upper_half": [-7.39, -4.35]}}}, "rise_of_the_vacuum_level_over_the_held_atoms'_potential": {"r²SCAN+rVV10": 0.05, "RPBE": 0.05, "rev-vdW-DF2": 0.02, "HSE06": 0.06}}, "other_structures": {"others_that_r²SCAN+rVV10_relaxed_to_within_0.01_to_0.2_eV_a_cell": 0, "some_with_other_sites_or_bonds (which needn't be the next lowest)": [{"r²SCAN+rVV10_energy_above_this_one_eV_a_cell": 0.29, "added_atoms": "1 S bonded to 3 Ga. Broken bonds of the surface's own: 0."}]}, "structure": {"about": "Relaxed in r²SCAN+rVV10, in Cartesian Å, and without its 80 deepest atoms.", "cell": [[11.595, 0.0, 0.0], [-2.913, 11.854, 0.0], [0.0, 0.0, 27.0]], "added": ["S 4.06 3.96 11.64"], "others": ["O -1.18 7.71 11.15", "O 9.85 4.15 11.15", "O 4.61 7.84 11.13", "Ga 4.36 6.05 10.94", "Ga 10.14 5.93 10.86", "O 2.92 5.82 9.68", "O 5.80 6.09 9.67", "Ga 3.05 3.83 9.65", "Ga 8.88 3.82 9.65", "Ga -0.22 8.04 9.65", "O 0.02 6.04 9.64", "O 8.32 1.83 9.64", "O 8.66 5.82 9.64", "O 2.47 1.77 9.64", "O 0.34 10.02 9.64", "O 6.17 10.06 9.63", "Ga 5.58 8.10 9.62", "Ga -0.05 11.83 9.37", "Ga 8.70 0.02 9.37", "Ga 5.80 4.90 8.34", "Ga 2.87 6.98 8.31", "Ga 0.01 4.87 8.30", "Ga 8.65 6.99 8.30", "O 7.34 3.81 8.29", "O 1.56 3.80 8.29", "O 1.32 8.05 8.28", "O 7.11 8.08 8.26", "O 4.32 0.01 8.17", "O 4.33 11.85 8.17", "O 10.14 0.04 8.16", "O -1.48 11.81 8.15", "O 4.25 3.86 8.13", "O 10.05 3.85 8.10", "O -1.39 8.01 8.10", "O 4.40 8.03 8.09", "Ga 7.23 1.91 8.06", "Ga 1.44 1.88 8.06", "Ga 1.43 9.95 8.05", "Ga 7.23 9.98 8.04"]}, "run_times": ["r²SCAN+rVV10 relaxation of the starting surface in our DFT code, with other functionals' single points, 2 runs (120 atoms): 892 to 924 s each on 16 vCPUs (AMD EPYC, Intel Xeon 6975P-C).", "r²SCAN+rVV10 relaxations of a gas in our DFT code, with other functionals' single points, 4 runs (2 to 3 atoms): 143 to 800 s each on 8 vCPUs (AMD EPYC).", "relaxations with the treatment undone, on the learned potential PET-MAD-S (1.6): 190 s on 16 vCPUs (AMD EPYC 9755).", "HSE06 single points in our DFT code, from r²SCAN+rVV10's states, 2 runs (120 atoms): 2,570 to 2,801 s each on 32 vCPUs (Intel Xeon).", "basin hopping on the learned potentials PET-MAD-XS and PET-MAD-S (1.6), 2 runs (120 atoms): 1,356 to 1,436 s each on 16 vCPUs (AMD EPYC).", "r²SCAN+rVV10 relaxations of a coverage's candidates in our DFT code, with other functionals' single points (120 atoms): 2,010 s on 16 vCPUs (Intel Xeon)."]}